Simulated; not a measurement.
{"formula": "LiCoAsO4", "space_group": "Pnma", "property": "electric field gradients and quadrupole couplings", "method": {"name": "r²SCAN+U (U = 2.3 eV on Co)", "program": "dft", "known_error": "In our tests on 74 crystals, none a known magnet or with a U, 83 quadrupole couplings lay typically 10% from the measured ones, but small ones can be far off, and in four salts with nearly degenerate d orbitals Fe's Mössbauer splittings were mostly 1.6 to 3 times too large."}, "notes": ["The gradients are for atoms at rest. Vzz is the tensor's principal value of largest size. A coupling is the size of eQVzz/h, for the isotope's tabulated quadrupole moment Q (Stone, IAEA, INDC(NDS)-0833, 2021). A site's number counts its element's sites in the structure's order.", "The gradients are those of the magnetic state, whose order, uneven filling of the orbitals or slight distortion can give a site a gradient or an asymmetry that the structure's symmetry forbids. Where it makes a site's atoms differ, the largest is given. An NQR line leaves out the hyperfine field of that order, which would split it.", "The remaining notes are on the crystal's structure and ground state.", "In our tests on oxides, the gap in r²SCAN with a U missed measured ones by 0.5 eV on average, and was about as often too wide as too narrow.", "r²SCAN+U can choose the wrong magnetic order, or give one to a crystal that really has none."], "caution": "Some of these results are doubtful; see the notes after them.", "structure": {"cell": {"a": 10.439, "b": 5.99, "c": 4.89}, "sites": [["Li", "4a", 0, 0, 0], ["Co", "4c", 0.2224, 0.25, 0.4888], ["As", "4c", 0.4053, 0.25, 0.932], ["O", "4c", 0.0534, 0.25, 0.71], ["O", "4c", 0.4044, 0.25, 0.2741], ["O", "8d", 0.1701, 0.5312, 0.2752]], "relaxed_in": "r²SCAN+U (U = 2.3 eV on Co)", "starting_structure": "a calculated one from the Materials Project"}, "values": {"sites": {"Li": {"Vzz_1e21_V_per_m2": 0.093, "asymmetry": 0.97, "isotope": "7Li", "quadrupole_coupling_size_MHz": 0.09, "highest_NQR_line_MHz": 0.051}, "Co": {"Vzz_1e21_V_per_m2": 10.2, "asymmetry": 0.38, "isotope": "59Co", "quadrupole_coupling_size_MHz": 103, "highest_NQR_line_MHz": 21.8}, "As": {"Vzz_1e21_V_per_m2": -3.63, "asymmetry": 0.48, "Vzz_axis": "towards a neighbouring O", "isotope": "75As", "quadrupole_coupling_size_MHz": 27.3, "highest_NQR_line_MHz": 14.2}, "O1": {"Vzz_1e21_V_per_m2": 12.5, "asymmetry": 0.28, "isotope": "17O", "quadrupole_coupling_size_MHz": 7.73, "highest_NQR_line_MHz": 2.28}, "O2": {"Vzz_1e21_V_per_m2": 13.7, "asymmetry": 0.26, "isotope": "17O", "quadrupole_coupling_size_MHz": 8.48, "highest_NQR_line_MHz": 2.51}, "O3": {"Vzz_1e21_V_per_m2": 11.5, "asymmetry": 0.42, "isotope": "17O", "quadrupole_coupling_size_MHz": 7.15, "highest_NQR_line_MHz": 2.08}}}, "ground_state": {"method": "r²SCAN+U", "program": "dft", "energy_above_hull_meV_per_atom": 6, "magnetic_order": "antiferromagnetic"}, "notes_on_the_results": {"notes": ["By Löwdin's projections, As's p orbital along the axis of Vzz holds 0.68 electrons, and the two across it 0.69 each on average. These counts move charge from anions to cations, so they compare only between sites with like neighbours, and to about 0.03 electron. In our tests an imbalance of under 0.2 electron followed the gradient poorly.", "Where the asymmetry is near 1, Vzz's sign and axis say little.", "The remaining notes are on the crystal's structure and ground state.", "The electrons with a U may settle in several states, and this is the lowest that a search found in this cell."]}, "run_times": {"this_property": ["r²SCAN+U single point with electric field gradients (28 atoms, 120 k-points, spin-polarised): 66 s on 16 vCPUs (AMD EPYC).", "r²SCAN+U single point (28 atoms, 120 k-points, spin-polarised): 71 s on 16 vCPUs (AMD EPYC).", "Together these used 37 vCPU-minutes."]}}